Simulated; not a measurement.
{"material": "amorphous SiO₂/largely crystalline HfO₂ with an oxide layer of 50% Al and 50% In", "family": "dipole layers between amorphous silica and largely crystalline hafnia", "design": {"dopant": "Al", "codopant": "In", "share": 50}, "added_cations_1e14_per_cm2": {"Al": 3.63, "In": 3.63}, "method": "Learned potentials made this structure. NEP89 quenched the two films, and PET-MAD relaxed them, and then, with every mass set to 25 u, melted the middle of the stack at 5000 K, held it at 3200 K for 4.5 ps, cooled it to 1400 K in 9 ps and then to 100 K, and relaxed it. r²SCAN at 500 eV (PAW, Γ point, dipole correction) then relaxed it for up to 12 steps, towards 0.12 eV/Å. Atoms tagged 0 stayed where the potentials put them, and those tagged 2 moved as one body. The undoped stacks' and crystalline oxides' values were calculated beforehand in the DFT code, with the same PAW files. A threshold shift is the vacuum step of a blank, which is the same stack with a layer of HfO₂, less this stack's.", "check_against_measurements": "This method missed its check: for six elements, differences between mean shifts were 0.32 V off, where 0.25 was allowed and predicting no change gives 0.44. That supports a large change's direction, and not its size. The other quantities are unchecked. Measured with Al alone, in other stacks: +40 mV for each 10¹⁴/cm² (Suarez-Segovia et al., IEEE Electron Device Letters), and +0.12 V for 0.56 nm of its oxide (Zheng et al., IEEE Transactions on Electron Devices, 2022). No measured shift was compared for In.", "limits": "There is no silicon channel, gate metal or fixed charge, and the layer was put at the interface by hand. The potentials have no explicit long-range electrostatics. PET-MAD's energies favour large dipoles more than r²SCAN's do, so it probably exaggerates differences between layers. The slab's free faces can set its gap. The melt's height is fixed by an assumed volume for each oxide, which the added thickness mostly repeats.", "note": "This is one small glass. Its step scatters from glass to glass by 0.6 to 1.2 V, depending on the layer, so only the mean of many is a prediction. A state's shares are as the DFT code divides it among the atoms, and another division would give other shares.", "zero_of_the_shifts": "The blank only adds HfO₂ to HfO₂, which should shift nothing, yet its vacuum step lies 0.26 ± 0.05 V from that of the stack with no layer, for an unknown cause. So the zero of these shifts is unsure by about that much, and those from the blank were mostly more negative than the measured ones.", "threshold_shift_of_all_cells_V": {"mean": 0.037, "standard_error": 0.075, "cells": 128, "mean_from_the_stack_with_no_layer": 0.302}, "r2SCAN": {"vacuum_step_hafnia_less_silica_eV": -2.365, "slab_gap_eV": 2.501, "highest_filled_state_shares": {"O": 0.95, "Si": 0.03, "Hf": 0.0, "Al": 0.0, "In": 0.02}, "lowest_empty_state_shares": {"O": 0.51, "Si": 0.0, "Hf": 0.11, "Al": 0.02, "In": 0.35}, "threshold_shift_V": 1.389, "largest_force_left_eV_per_angstrom": 0.109, "dopants": {"Al": {"effective_coordination_number": 4.11, "oxygen_bond_angstrom": 1.78, "share_of_its_oxygens_on_Si": 0.56, "share_of_its_oxygens_on_Hf": 0.38}, "In": {"effective_coordination_number": 4.93, "oxygen_bond_angstrom": 2.14, "share_of_its_oxygens_on_Si": 0.43, "share_of_its_oxygens_on_Hf": 0.52}}, "Si_O_Si_bridges": 40, "oxygens_on_one_Si": 16, "O_O_bonds": 0}, "structure_from_the_learned_potentials": {"cell_angstrom": [10.5, 10.5, 29.0], "elements": "O O O O O O Si O Si Si Si O O O O O Si Si Si O O O O O O Si Si Si O O O Si O O O O Si O O O O Si O O O O Si Si O O Si Si O O Si O O O O O Si Si Si Si O O O Si O O O Si O O Hf O O Hf O Hf O O O Hf O Hf O O O O Hf O Hf Hf Hf Hf O O O O O O Hf O O O Hf O Hf O O O O Hf O O Hf Hf O O O Hf O O Hf O Hf O O O Hf Hf O O O Hf Hf O O O O Hf O O O O Al O Al In In O In O O O O Al O O O Al O In", "tags": "10111001101101000101001001100010000101111001000010001111001111100101010121112212222122111221211121121122211112112222121221122112211122122111222111111111111111111111", "positions_angstrom": [[5.974, 3.373, 12.363], [5.072, 6.774, 6.639], [6.067, 4.298, 9.759], [9.884, 3.584, 13.87], [3.058, 8.449, 10.488], [7.881, 7.636, 6.302], [1.552, 8.604, 6.644], [2.746, 4.99, 15.589], [4.664, 5.146, 9.71], [4.148, 9.952, 6.477], [9.488, 10.315, 11.112], [5.095, 6.595, 10.233], [2.979, 3.093, 6.546], [2.908, 3.967, 13.069], [3.766, 5.393, 8.368], [9.77, 1.144, 8.733], [4.413, 2.364, 6.778], [6.959, 6.465, 15.224], [8.202, 1.289, 9.137], [3.728, 4.215, 10.618], [1.189, 4.68, 8.128], [5.832, 3.13, 6.47], [4.026, 9.557, 12.695], [2.469, 7.542, 7.509], [9.342, 5.638, 5.58], [1.957, 7.459, 11.123], [3.282, 3.726, 14.554], [9.357, 4.074, 6.027], [6.7, 7.83, 8.493], [0.802, 9.751, 7.508], [1.029, 6.835, 9.943], [0.252, 5.694, 8.989], [4.373, 0.968, 5.929], [9.897, 6.681, 7.988], [2.63, 5.498, 6.046], [7.605, 7.13, 10.836], [3.447, 0.871, 8.931], [7.677, 2.425, 10.182], [0.325, 9.937, 10.151], [4.836, 3.487, 14.757], [8.079, 4.393, 11.725], [7.42, 2.819, 6.749], [1.883, 1.278, 8.747], [2.548, 6.137, 11.853], [0.444, 3.66, 5.939], [4.423, 2.023, 8.366], [1.805, 4.212, 6.671], [0.62, 0.262, 8.747], [9.174, 9.233, 12.251], [3.784, 10.035, 8.069], [9.432, 7.019, 6.448], [6.34, 7.835, 6.916], [5.649, 9.04, 10.641], [9.671, 5.071, 9.994], [6.316, 7.675, 10.075], [1.497, 8.316, 12.501], [8.34, 2.939, 5.341], [7.462, 1.465, 7.683], [8.51, 6.158, 15.049], [3.827, 0.478, 10.453], [2.516, 4.539, 11.614], [6.143, 3.988, 13.887], [2.189, 6.594, 15.451], [3.541, 6.37, 7.094], [8.438, 3.956, 7.425], [8.161, 10.443, 10.08], [2.795, 9.296, 5.771], [6.869, 3.593, 10.978], [5.598, 9.187, 6.351], [9.763, 1.238, 11.814], [0.24, 7.899, 5.905], [4.162, 9.504, 11.098], [7.808, 2.952, 21.641], [1.784, 6.971, 17.013], [2.607, 6.324, 19.346], [8.964, 9.861, 17.947], [7.807, 9.953, 21.641], [3.969, 1.198, 22.138], [1.044, 10.08, 17.818], [1.304, 6.447, 23.233], [7.852, 1.2, 23.598], [10.336, 6.449, 21.839], [10.335, 2.949, 21.841], [7.526, 3.117, 19.407], [2.599, 4.698, 23.609], [1.304, 2.947, 23.233], [8.376, 0.818, 15.424], [9.747, 8.689, 15.692], [1.153, 1.368, 19.603], [7.851, 4.7, 23.596], [6.558, 2.947, 23.228], [8.956, 8.32, 20.1], [9.221, 4.698, 22.125], [1.373, 3.754, 16.728], [5.018, 8.277, 18.152], [10.078, 1.079, 18.355], [0.158, 1.198, 23.654], [1.931, 9.917, 14.785], [8.976, 1.102, 20.016], [5.412, 1.197, 23.659], [6.555, 8.025, 19.327], [6.184, 5.621, 14.017], [1.304, 9.947, 23.234], [0.157, 4.699, 23.655], [2.558, 6.451, 21.652], [9.3, 6.823, 17.959], [8.166, 6.453, 19.533], [8.985, 4.627, 20.022], [2.565, 2.879, 19.589], [10.334, 9.947, 21.842], [3.809, 8.255, 19.847], [6.314, 5.976, 16.652], [5.082, 9.948, 21.846], [6.558, 6.446, 23.227], [2.599, 1.201, 23.61], [5.411, 8.196, 23.659], [7.616, 9.88, 19.543], [9.222, 1.198, 22.126], [3.713, 1.168, 20.002], [2.556, 2.952, 21.65], [7.809, 6.451, 21.64], [0.13, 8.128, 17.502], [1.345, 8.033, 19.331], [2.599, 8.2, 23.607], [3.971, 8.197, 22.136], [3.741, 9.955, 17.901], [7.94, 9.568, 16.1], [5.411, 4.697, 23.658], [7.85, 8.199, 23.595], [1.599, 4.524, 18.598], [2.34, 9.903, 19.48], [8.972, 2.731, 15.551], [0.157, 8.196, 23.656], [5.082, 2.947, 21.846], [4.248, 6.321, 18.121], [6.558, 9.946, 23.228], [9.222, 8.197, 22.125], [1.212, 3.821, 11.113], [5.733, 3.229, 18.027], [8.651, 2.58, 17.803], [5.083, 6.447, 21.844], [3.969, 4.697, 22.137], [2.556, 9.954, 21.651], [3.627, 4.635, 20.055], [3.248, 7.533, 14.759], [6.813, 8.112, 15.285], [9.875, 5.341, 14.339], [0.784, 6.463, 14.672], [2.794, 8.896, 13.685], [9.931, 3.211, 11.778], [5.0, 1.264, 18.205], [2.345, 2.604, 15.203], [2.174, 0.695, 16.236], [9.73, 6.222, 12.708], [6.668, 5.086, 19.262], [0.382, 1.954, 16.669], [10.196, 4.434, 16.12], [8.781, 5.967, 11.248], [2.991, 2.243, 17.668], [6.567, 1.197, 19.559], [7.321, 3.376, 14.799], [5.567, 5.018, 17.898], [6.36, 9.87, 17.562], [10.168, 8.121, 13.581]]}, "structure_after_r2SCAN": {"cell_angstrom": [10.5, 10.5, 29.0], "elements": "O O O O O O Si O Si Si Si O O O O O Si Si Si O O O O O O Si Si Si O O O Si O O O O Si O O O O Si O O O O Si Si O O Si Si O O Si O O O O O Si Si Si Si O O O Si O O O Si O O Hf O O Hf O Hf O O O Hf O Hf O O O O Hf O Hf Hf Hf Hf O O O O O O Hf O O O Hf O Hf O O O O Hf O O Hf Hf O O O Hf O O Hf O Hf O O O Hf Hf O O O Hf Hf O O O O Hf O O O O Al O Al In In O In O O O O Al O O O Al O In", "tags": "10111001101101000101001001100010000101111001000010001111001111100101010121112212222122111221211121121122211112112222121221122112211122122111222111111111111111111111", "positions_angstrom": [[5.924, 3.107, 12.102], [5.072, 6.774, 6.639], [6.133, 4.239, 9.542], [9.786, 3.471, 13.511], [3.1, 8.435, 10.338], [7.881, 7.636, 6.302], [1.552, 8.604, 6.644], [2.699, 4.626, 15.421], [4.73, 5.081, 9.634], [4.148, 9.952, 6.477], [9.507, 10.324, 11.109], [5.202, 6.492, 10.245], [2.979, 3.093, 6.546], [2.892, 3.991, 12.883], [3.766, 5.393, 8.368], [9.77, 1.144, 8.733], [4.413, 2.364, 6.778], [6.8, 6.188, 14.888], [8.202, 1.289, 9.137], [3.871, 4.003, 10.475], [1.189, 4.68, 8.128], [5.832, 3.13, 6.47], [4.02, 9.374, 12.659], [2.469, 7.542, 7.509], [9.342, 5.638, 5.58], [2.074, 7.356, 10.934], [3.188, 3.427, 14.288], [9.357, 4.074, 6.027], [6.7, 7.83, 8.493], [0.802, 9.751, 7.508], [0.989, 6.851, 9.88], [0.252, 5.694, 8.989], [4.373, 0.968, 5.929], [9.897, 6.681, 7.988], [2.63, 5.498, 6.046], [7.672, 7.252, 10.801], [3.447, 0.871, 8.931], [7.856, 2.514, 10.137], [0.323, 9.924, 10.135], [4.719, 3.059, 14.486], [7.903, 4.5, 11.658], [7.42, 2.819, 6.749], [1.883, 1.278, 8.747], [2.778, 6.013, 11.455], [0.444, 3.66, 5.939], [4.423, 2.023, 8.366], [1.805, 4.212, 6.671], [0.62, 0.262, 8.747], [9.256, 9.247, 12.264], [3.784, 10.035, 8.069], [9.432, 7.019, 6.448], [6.34, 7.835, 6.916], [5.65, 9.023, 10.614], [9.664, 5.05, 10.002], [6.333, 7.666, 10.062], [1.611, 8.009, 12.363], [8.34, 2.939, 5.341], [7.462, 1.465, 7.683], [8.283, 5.672, 14.881], [3.817, 0.46, 10.463], [2.602, 4.412, 11.366], [6.01, 3.649, 13.644], [2.127, 6.244, 15.357], [3.541, 6.37, 7.094], [8.438, 3.956, 7.425], [8.141, 10.474, 10.11], [2.795, 9.296, 5.771], [6.858, 3.594, 10.838], [5.598, 9.187, 6.351], [9.805, 1.257, 11.78], [0.24, 7.899, 5.905], [4.161, 9.467, 11.05], [7.722, 2.453, 21.125], [1.634, 6.549, 16.902], [2.458, 5.873, 18.878], [8.836, 9.473, 17.506], [7.721, 9.454, 21.126], [3.883, 0.7, 21.622], [0.951, 9.661, 17.466], [1.218, 5.949, 22.718], [7.765, 0.702, 23.082], [10.25, 5.951, 21.324], [10.249, 2.45, 21.326], [7.391, 2.655, 18.896], [2.512, 4.199, 23.094], [1.218, 2.449, 22.718], [8.371, 0.464, 14.956], [9.635, 8.264, 15.494], [1.009, 1.085, 19.124], [7.765, 4.201, 23.081], [6.472, 2.448, 22.712], [8.964, 7.841, 19.481], [9.135, 4.2, 21.61], [1.219, 3.362, 16.351], [4.987, 7.708, 17.552], [9.98, 0.69, 17.912], [0.072, 0.699, 23.138], [1.664, 9.464, 14.457], [8.842, 0.624, 19.538], [5.326, 0.698, 23.143], [6.462, 7.578, 18.844], [5.93, 5.274, 13.825], [1.218, 9.448, 22.718], [0.071, 4.2, 23.14], [2.472, 5.953, 21.136], [9.183, 6.2, 17.485], [8.019, 5.948, 19.02], [8.855, 4.139, 19.522], [2.515, 2.415, 19.095], [10.248, 9.449, 21.327], [3.724, 7.747, 19.306], [6.08, 5.958, 16.395], [4.996, 9.449, 21.33], [6.472, 5.948, 22.711], [2.513, 0.702, 23.095], [5.325, 7.698, 23.143], [7.467, 9.454, 19.033], [9.135, 0.7, 21.61], [3.632, 0.656, 19.488], [2.47, 2.454, 21.135], [7.723, 5.953, 21.125], [-0.186, 7.747, 17.492], [1.206, 7.623, 19.085], [2.513, 7.702, 23.092], [3.884, 7.699, 21.621], [3.696, 9.427, 17.36], [7.874, 9.223, 15.594], [5.325, 4.199, 23.143], [7.764, 7.701, 23.08], [1.467, 4.035, 18.225], [2.341, 9.388, 18.98], [8.924, 2.394, 15.057], [0.071, 7.698, 23.14], [4.996, 2.449, 21.33], [4.071, 5.799, 17.666], [6.472, 9.448, 22.712], [9.136, 7.699, 21.61], [1.268, 3.762, 10.868], [5.611, 2.791, 17.51], [8.544, 2.158, 17.341], [4.997, 5.948, 21.329], [3.883, 4.199, 21.622], [2.47, 9.455, 21.136], [3.569, 4.166, 19.563], [3.239, 7.242, 14.777], [6.737, 7.808, 14.719], [9.773, 5.172, 14.153], [0.783, 6.156, 14.498], [2.837, 8.528, 13.57], [9.9, 3.225, 11.416], [4.896, 0.779, 17.629], [2.18, 2.28, 14.751], [2.01, 0.326, 15.814], [9.664, 6.222, 12.653], [6.531, 4.612, 18.764], [0.267, 1.554, 16.209], [10.073, 4.076, 15.808], [8.72, 5.994, 11.216], [2.925, 1.753, 17.166], [6.432, 0.736, 19.029], [7.198, 3.023, 14.512], [5.395, 4.587, 17.44], [6.293, 9.404, 17.052], [10.334, 8.063, 13.472]]}, "run_times": ["melt and quench of 2 cells with the learned potential PET-MAD, 64 runs (164 atoms): 1,983 to 5,738 s each on 4 vCPUs (AMD EPYC, Intel Xeon).", "r²SCAN relaxation, 128 runs (164 atoms): 97 to 1,461 s each on 16 vCPUs (AMD EPYC, Intel Xeon).", "HSE06 single point, 4 runs (164 atoms): 412 to 609 s each on 16 vCPUs (AMD EPYC)."]}